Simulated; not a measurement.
{"formula": "Ca2Ag5Zn4", "space_group": "Fmmm", "property": "orbital make-up of the electronic states", "method": {"name": "r²SCAN, with Löwdin's projections of the states", "program": "our DFT code", "known_error": "In our tests on 61 crystals, our DFT code and VASP agreed within 0.05 eV on a centre and 1 point on a share nine times in ten, but another choice of orbitals often changes a share by 10 to 60% of itself, and typically moves a centre by 0.1 eV, or by 0.3 for an early metal's d and 0.7 for a metal's p."}, "notes": ["Our DFT code projects the states on free atoms' orbitals, made orthogonal by Löwdin's method, and our own script averages over energy, so counts and shares are approximate.", "A shell's centre is the mean energy of the middle 80% of its filled states, over all its element's atoms, and its marks are the means around their 10% and 90% points. Its count includes its share of the bonds, so a formally empty shell has one too.", "In our tests against measurement (in arXiv:1505.05245 and arXiv:2007.11150), r²SCAN put the d states of Zn and Cd 1.6 to 3.2 eV too high.", "Energies are from the Fermi level, and states are counted down to −12 eV, or −17 for Zn 3d. A shell may have gaps between its marks, so its centre is a mean and needn't be a level. Weight in a distant band can pull a mark far out, and the centre too.", "Densities of states are of both spins, and are converged to about 5%, except beside narrow peaks and in dips. Those at the Fermi level are averaged over about 0.1 eV, so beside a steep edge they take in its tail.", "The empty d shell of Ca is projected on for the shares, and not for the counts.", "The d shell of Ca is wide enough to take in part of the neighbours' states, so its weight at the Fermi level can be too high."], "caution": "Some of these results are doubtful; see the notes after them.", "values": {"filled_shells": {"Ag 4d": {"electrons_per_atom": 9.9, "centre_eV": -5.15, "lower_mark_eV": -6.5, "upper_mark_eV": -4.2}, "Zn 3d": {"electrons_per_atom": 10.0, "centre_eV": -7.53, "lower_mark_eV": -7.8, "upper_mark_eV": -6.8}}, "states_at_the_fermi_level_per_eV_per_atom": 0.4, "mean_states_per_eV_per_atom_in_ranges_from_the_fermi_level": {"−1.5 to 0 eV": 0.34, "−0.3 to 0 eV": 0.38, "0 to 0.3 eV": 0.38, "0 to 1.5 eV": 0.4}, "shares_at_the_fermi_level_percent": {"Ca 3d": 22, "Ag 4d": 5, "the rest": 72}, "states_at_the_fermi_level_per_eV_per_atom_of_its_element": {"Ca 3d": 0.49, "Ag 4d": 0.046, "Zn 3d": 0.005}}, "structure": {"cell": {"a": 5.77, "b": 9.386, "c": 16.41}, "sites": [["Ca", "8i", 0, 0, 0.3654], ["Ag", "4a", 0, 0, 0], ["Ag", "8e", 0.25, 0.25, 0], ["Ag", "8f", 0.25, 0.25, 0.25], ["Zn", "16m", 0, 0.1512, 0.131]], "relaxed_in": "r²SCAN", "starting_structure": "a calculated one from the Alexandria database"}, "ground_state": {"method": "r²SCAN", "program": "our DFT code", "energy_above_hull_meV_per_atom": 58, "magnetic_order": "none"}, "notes_on_the_results": {"notes": ["Within 1.5 eV of the Fermi level the density of states, per eV and atom and averaged over about 0.1 eV, is highest (0.49) at +1.35 eV. Within 1.5 eV of the Fermi level it is lowest (0.26) at the lower end of that range.", "The rest of the states lies in shells that aren't named, such as most elements' outer s, or in no orbital, as between the atoms. At the Fermi level it is so large that the named shells are a poor description. Most metals' empty p shells aren't projected on, so their neighbours' counts and shares take in part of that weight."]}, "run_times": {"this_property": ["Our DFT code, r²SCAN single point with density of states, 2 runs (11 atoms, 8×8×8 k-mesh, 14×14×14 k-mesh for the density of states): 36 to 59 s each on 16 vCPUs (AMD EPYC).", "Of these, the runs added for the analysis of the shells (methods run: r²SCAN) used 9.6 vCPU-minutes.", "Of these, the runs added for the analysis of the Fermi level (methods run: r²SCAN) used 16 vCPU-minutes.", "A calculation may also rest on runs that weren't added for it."]}}